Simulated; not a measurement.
{"formula": "Ba2PbOs3O12", "space_group": "Cm", "property": "band gap", "method": {"name": "HSE06, without phonons or spin–orbit coupling", "program": "dft", "known_error": "In our one test on a magnet of a 4d or 5d metal HSE06's gap was about 2 eV wider than the measured one, and in 44 magnetic insulators of 3d metals it missed by 0.7 eV on average."}, "notes": ["Whether the gap is direct is judged in the zone of the magnetic cell, which is twice as large as the crystal's primitive cell and folds its bands.", "Spin–orbit coupling, which is left out, may narrow or close this gap.", "In our tests on 186 insulators with lead, it took 0.3 eV off the gap in the median, and up to 1.4.", "HSE06 with spin–orbit coupling isn't set up here for magnets.", "An atomic sphere holds only a third to three quarters of a 4d or 5d ion's spin.", "The remaining notes are on the crystal's structure and ground state.", "Without a U, r²SCAN can turn an insulating oxide or halide with moments into a metal.", "The magnetic orders were compared without spin–orbit coupling, which is strong on Os, and can change which is lowest.", "r²SCAN can give a metal moments that are too large, or that the real one lacks, and can choose the wrong order."], "caution": "Some of these results are doubtful; see the notes after them.", "values": {"band_gap_eV": 0.58, "gap_type": "direct", "least_direct_gap_eV": 0.58, "band_gap_with_spin_orbit_eV": null, "sizes_of_the_largest_moments_within_atomic_spheres_μB": {"Os": 0.73, "O": 0.13}}, "structure": {"cell": {"a": 11.851, "b": 7.275, "c": 7.211, "beta": 123.3}, "sites": [["Ba", "2a", 0, 0, 0], ["Ba", "2a", 0.1765, 0, 0.6898], ["Pb", "2a", 0.5865, 0, 0.3438], ["Os", "2a", 0.595, 0, 0.8688], ["Os", "4b", 0.3463, 0.2514, 0.3734], ["O", "2a", 0.3579, 0, 0.2969], ["O", "2a", 0.4523, 0, 0.8916], ["O", "2a", 0.695, 0, 0.7505], ["O", "2a", 0.8372, 0, 0.4596], ["O", "4b", 0.1806, 0.291, 0.0563], ["O", "4b", 0.212, 0.1936, 0.4172], ["O", "4b", 0.4385, 0.3076, 0.2467], ["O", "4b", 0.4977, 0.23, 0.6649]], "relaxed_in": "r²SCAN", "starting_structure": "a calculated one from the Alexandria database"}, "ground_state": {"method": "r²SCAN", "program": "dft", "energy_above_hull_meV_per_atom": 44, "band_gap_eV": 0.0, "band_gap_with_spin_orbit_eV": 0.0, "magnetic_order": "antiferromagnetic", "kind_of_order_is_decided_in_this_method": false}, "notes_on_the_results": {"notes": ["HSE06's state is the lower of two that were found with the d or f orbitals filled differently, by 8 meV per atom.", "HSE06 can hold up moments and open a false gap in a compound of a 4d or 5d metal that is really a metal, as many ruthenates and molybdates are.", "The structure was relaxed as a metal's, since r²SCAN leaves it no gap.", "The remaining notes are on the crystal's structure and ground state.", "The crystal's relaxation began in space group R-3m with 18 atoms in the primitive cell, and didn't keep that symmetry.", "The magnetic order is undecided, since a start with parallel spins from this structure ends lower.", "Against the structure on which the magnetic orders were first compared, the lowest one's relaxation strains the crystal by up to 3.7% and shifts atoms by up to 0.53 Å.", "Relaxed from the crystal's structure, a start with parallel spins ends as low or lower, so the magnetic order is in doubt.", "Spin–orbit coupling takes the ground state's density of states at the Fermi level from 0.07 to 0.15 per eV per atom."]}, "run_times": {"this_property": ["HSE06 single point with band energies, 3 runs (36 atoms, 36 k-points, spin-polarised): from 4.0 min (bands at 8 k-points) to 7.0 min (bands at 9 k-points) on 32 vCPUs (Intel Xeon), summing to 15 min.", "PBEsol+U single point, 5 runs (36 atoms, 9 k-points, spin-polarised): 37 to 55 s each on 4 vCPUs (Intel Xeon), summing to 3.6 min.", "PBEsol+U search for the lowest filling of the orbitals (36 atoms, 9 k-points, spin-polarised, light settings): 14 min on 4 vCPUs (Intel Xeon).", "Together these used 9.4 vCPU-hours."]}}